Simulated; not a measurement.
{"formula": "SrPdAs", "space_group": "I4_1md", "property": "optical response and colour of a metal", "method": {"name": "r²SCAN", "program": "dft", "known_error": "In our tests on 21 metals, its reflectance near 633 nm missed the measured one by 4 percentage points in the median, but by 19 to 28 in copper, TiN and AuAl₂, and in an earlier test by 38 in VN."}, "notes": ["The spectrum is that of independent particles, without local fields or spin–orbit coupling. The free electrons' damping isn't calculated, but taken as 0.1 eV. The transitions between bands are smeared by 0.1 eV, and their lifetimes, which would smooth peaks and dips, are left out.", "A reflectance is a flat surface's at normal incidence, and the colour is that of its mirror reflection in daylight. They and ε are means over polarisations. The film is free-standing and has that mean ε, and the sunlight is AM1.5G. The sphere is far smaller than the wavelength, and a value for a range is a mean over photon energy.", "The lowest plasmon is taken as the first energy at which ε₁ rises through zero with an ε₂ under 2, or under 5 if that zero is sharp. The strongest peak of energy loss can lie far higher. Over 8 eV ε₁ often grazes zero, so the plasmon can be many eV wide, and another zero could have counted. Its energy hasn't been tested against measurement."], "structure": {"cell": {"a": 4.328, "c": 14.995}, "sites": [["Sr", "4a", 0, 0, 0], ["Pd", "4a", 0, 0, 0.4162], ["As", "4a", 0, 0, 0.5825]], "relaxed_in": "r²SCAN", "starting_structure": "a calculated one from the Alexandria database"}, "values": {"unscreened_plasma_energy_of_free_electrons_eV": 3.7, "least_unscreened_plasma_energy_over_polarisations_eV": 3.31, "polarisation_of_plasmon_and_onset": "across c", "lowest_plasmon_eV": 13.26, "interband_onset_eV": null, "reflectance_percent": {"450 nm": 33, "550 nm": 42, "633 nm": 42, "650 nm": 41}, "permittivity_at_633_nm": {"ε1": 2.1, "ε2": 13}, "interband_ε2": {"0.5 eV": 33, "0.75 eV": 11, "1 eV": 13, "1.25 eV": 7.2, "1.5 eV": 9.0, "2 eV": 13, "3 eV": 6.6, "5 eV": 6.2}, "colour_CIELAB": {"L*": 71, "a*": -1, "b*": 11, "C*": 11}, "sunlight_absorbed_by_an_opaque_piece_percent": 54, "daylight_through_a_10_nm_film_percent": 46, "width_of_hyperbolic_range_eV": 0.08, "absorption_of_a_small_sphere_in_water_um2_per_um3": {"400 to 700 nm": 22, "700 to 1350 nm": 13}, "mean_interband_ε2_from_800_to_2500_nm": 13}, "ground_state": {"method": "r²SCAN", "program": "dft", "energy_above_hull_meV_per_atom": 0, "magnetic_order": "none"}, "notes_on_the_results": {"notes": ["The free electrons' plasma energy is 3.70 eV (3.9 across c and 3.3 along c). The plasmon is given for light polarised across c, where the crystal conducts best. That polarisation's ε₁ first rises through zero at 1.36 eV, but with an ε₂ of 4.1 that is too damped to count as a plasmon. With such a loss a zero counts only if its width is under a fifth of its energy, and this one's width is 0.41 eV. The lowest zero that is sharp, or has little loss, is the plasmon at 13.26 eV.", "Up to 8 eV, the mean ε₂ of the transitions between bands has local peaks of 13 at 2.0 eV, 8.0 at 3.2 eV and 6.2 at 5.0 eV. For light polarised across c, the ε₂ of the transitions between bands is already over 1 at 0.3 eV, the lowest energy that is looked at, so no onset is given. A clear window, in which it stays under 1 just above the plasmon, is looked for only where the plasmon lies under 5 eV.", "At 633 nm, by axis, ε is 4.1 + 9.0i across c and −1.8 + 21i along c. Depending on the polarisation, it reflects 35% across c and 56% along c, a contrast of 21 points.", "Between 0.5 and 5 eV, a small sphere of it in water absorbs with its most prominent peak at 1.26 eV, where its cross-section for each volume is 23 μm² per μm³ and ε is −2.4 + 4.3i for the polarisation that absorbs most. By 5 eV that cross-section has risen further, to 52. The sphere's plasmon needs ε₁ near −3.5 and a small ε₂.", "From 2.52 eV to 2.60 eV the crystal is hyperbolic: ε₁ is negative for one polarisation and positive for another, and in both larger in size than ε₂. The loss matters least at 2.59 eV, where ε is 4.9 + 4.6i across c and −4.5 + 4.2i along c. Its lower end is set by the positive ε₁, and just beyond it ε is 4.3 + 4.3i across c. Its upper end is set by the negative ε₁, and just beyond it ε is −4.2 + 4.2i along c."]}, "run_times": {"this_property": ["r²SCAN single point with independent-particle optics (6 atoms, 400 k-points, 200-point k-mesh for the optics, 104 bands, k·p interpolation between the k-points): 2.0 min on 4 vCPUs (Intel Xeon)."]}}